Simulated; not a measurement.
{"subject": "wurtzite CdS with Ga on 2.78% of the Cd sites (5.5×10²⁰ cm⁻³)", "series": ["Dopants on 2.78% of the Cd sites of wurtzite CdS (5.5×10²⁰ cm⁻³)", "Ga on Cd in wurtzite CdS"], "host": {"name": "wurtzite CdS", "space_group": "P6_3mc", "conventional_vectors_ang": {"a": [2.072, 3.588, 0.0], "b": [2.072, -3.588, 0.0], "c": [0.0, 0.0, -6.736]}, "about": "Its lattice was relaxed beforehand in our DFT code, with r²SCAN+rVV10.", "conduction_edge_at": "Γ", "valence_edge_at": "Γ"}, "cell": {"about": "One neutral dopant in a periodic cell with the undoped lattice, so the dopants form an ordered array, all of them substitutional, with no pairs, clusters or compensating defects. It doesn't show whether so much can be dissolved, or how much of it would be active in a real sample. In particular, one neutral dopant can't form a negative DX centre by taking another's electron.", "formula": "Cd35S36Ga", "nearest_dopants_apart_ang": 12.4, "vectors_ang": [[6.215, 10.765, 0.0], [-6.215, 10.765, 0.0], [0.0, 0.0, 13.472]]}, "structure": {"method": "r²SCAN in VASP 6.6.1 (our patched build), on a k-mesh of 3×3×3, through Γ, with our own optimiser. PBEsol first relaxed 6 starts with no symmetry in a cell of 72 atoms: the dopant on its site, with its neighbours moved out or in, with a bond broken in either of two ways, and shaken. r²SCAN then relaxed the lowest few there, each with the symmetry that it nearly had, and the best once more with no symmetry and a bond stretched. A form with less symmetry is taken only if it's lower by about 0.03 eV. In r²SCAN, a dopant whose valence differs from the replaced atom's began with a moment, and unless one is given lost it, or was lower without it. A hybrid's own relaxation, which wasn't run, might trap a carrier that this leaves free.", "site": "Cd site, beside 4 S", "point_group": "3m", "keeps_the_site's_symmetry": true, "dopant's_move_ang": 0.0, "bonds_ang": ["S 2.328", "S 2.330", "S 2.330", "S 2.330"], "the_replaced_atom's_bonds_ang": ["S 2.532", "S 2.532", "S 2.532", "S 2.538"], "atoms_near_the_dopant_ang": ["Ga 0.000 0.000 0.000", "S 0.000 0.000 2.328", "S 0.000 2.202 -0.762", "S 1.907 -1.101 -0.762", "S -1.907 -1.101 -0.762", "Cd 0.000 2.399 3.326", "Cd 2.078 -1.200 3.326", "Cd -2.078 -1.200 3.326", "Cd 0.000 2.368 -3.358", "Cd 2.050 -1.184 -3.358", "Cd -2.050 -1.184 -3.358", "Cd -2.084 3.575 0.002", "Cd 2.054 -3.592 0.002", "Cd 2.084 3.575 0.002", "Cd 4.138 0.017 0.002", "Cd -2.054 -3.592 0.002", "Cd -4.138 0.017 0.002"]}, "lattice_strain": {"method": "r²SCAN in VASP 6.6.1 (our patched build): the doped cell's stress, less the undoped cell's and corrected for the plane waves' cutoff and the forces left on its atoms, over the host's stiffness. This is the strain that would free the cell, to first order, averaged over the dopant's orientations. It includes the free carriers' own effect. The bands below are at the undoped lattice, and the gap's further change is the undoped host's under this strain, in r²SCAN.", "known_error": "Against measured lattices, for 17 dopants in Si, Ge, diamond, GaAs, GaSb and two oxides, the median error in the strain over the dopants' density was 0.25 Å³, or 9%, with every sign right, which passed our check. In those oxides, Nb's in SrTiO₃ was 1% too large, and Sn's in In₂O₃ 37% too small. It has no layered host.", "mean_linear_strain_percent": -0.046, "by_axis_percent": {"across c": -0.1, "along c": 0.063}, "linear_strain_over_the_dopants'_density_ang3": -0.83, "gap's_further_change_eV": 0.0}, "bands": {"method": "Each method is a self-consistent run in VASP 6.6.1 (our patched build) on the structure above, with a Gaussian smearing of 0.08 eV and no spin–orbit coupling. Our own script unfolds its orbitals by projecting them on the host's Bloch states. A doped cell's band edge is where most of the weight of the host's edge state has gone, so the dopant's own states may lie in the gap beyond it. Where the dopant splits degenerate states, an edge or valley is the mean of those that fold onto one k-point of the cell. Changes are from the same cell with no dopant, and an edge's own shift is against the mean potential at the cores of the host's atoms beyond the dopant's neighbours. A share on an atom is that of the weight within all the atoms' spheres. Carriers count as free where over half of their orbital (or 35%, if that gives a whole number of them) lies on the host's few states nearest the edge, or nearly all on its nearest dozen, and the edge itself holds some. Two filled orbitals that share one such state evenly count as one. The plane waves reach 430 eV, with the PAW files Cd_GW, Ga_d_GW and S_GW. The undoped host's Fermi surface for that many carriers comes from fine k-meshes of its primitive cell, in the same method, at 0 K, and gives the rigid bands' values. The unfolded band's shift and slope at one pair of k-points then give the values with the dopant, and those with the same carriers in a uniform background in its place. Those points lie away from the array's Bragg planes, on HSE06's surface for the nearest of 0.5, 1, 2 or 3 carriers in the cell. An ordered array also slows an orbital just by mixing in the host's states that it folds nearby, as a random alloy wouldn't. So the slope is divided by that which the same mixture of up to 14 of the nearest would have in the rigid bands. The Fermi level and the edges keep the array's repulsion between those states, except among nearly level ones, whose mean is taken. The optical mass is ne²/ε₀ωp², with ωp unscreened, so a measured plasma edge lies lower by about √ε∞. It has no enhancement by phonons. None of these functionals has the carriers' dynamical screening, which narrows a real doped crystal's gap, and only the hybrid has part of their exchange. The absorption edge is the lowest vertical transition that the carriers don't block, whether or not it's allowed, with no excitons or band tails. The band that holds no carriers is taken to shift as its edge does. The array folds host states near the conduction edge onto each other, and the dopant's self-consistent potential mixes them. The scattering potential is the root-mean-square matrix element between those that first become nearly level, about 0.85 eV from the edge and 0.47 Å⁻¹ apart, times the cell's volume. Where a second band is nearly level at the same wavevector, the mean includes the element with it too, which may be zero by symmetry. In the Born approximation the rate of scattering between them goes as its square. It isn't a mobility, and says nothing of scattering between other states. It's left out where the dopant mixes them strongly with further levels.", "known_error": "The masses missed our check against measured plasma energies: for 10 pairs of host and dopant, HSE06's median error was 32%, and the meta-GGAs' 19 to 34%. In HSE06, Mo in In₂O₃ got no mass, and counts as a miss. P in Ge was within 1%, Sn in In₂O₃ about 10% too light, C in GaAs 45% too heavy, and Nb in SrTiO₃ 65% too light. Two labs' masses for Al in ZnO themselves differ by a factor of 1.8. The rise of the absorption edge, or of the Fermi level over the valence edge, missed our check: for 10 donors in oxides and GaN, HSE06's was always above the measured one, by a median of 0.24 eV, or 82%, and the meta-GGAs' by 0.23 to 0.29 eV. It had the right order in 39 of the 41 pairs of one lab's samples that differ by over 0.05 eV. The gap's narrowing by carriers missed our check: for Si in β-Ga₂O₃ and Zn in GaAs, HSE06 gave only about 12% of that inferred from measurements, and the meta-GGAs about 5%. In our tests on F in ZnO and Al in Si, a cutoff of 620 eV with finer grids moved the meta-GGAs' change of gap, Fermi level and mass by at most 1%. For Al in 54 atoms of Si, a finer k-mesh moved HSE06's by 3%, 1% and under 1%. The array's shape matters. For 147 dopants in two shapes of cell, scaled to one concentration, r²SCAN's change of gap differed by a median of 0.012 eV (28% of it), and for one in ten by over 0.04 eV, or more than its own size. Between two shapes of cell, for 120 donors and acceptors in r²SCAN, the dopant's effect on the Fermi level differed by a median of 0.006 eV (2% of its depth), and for one in ten by over 0.04 eV (9%). Its effect on the mass differed by under 4% of the mass for nine in ten.", "HSE06, a screened hybrid": {"k_mesh": "2×2×2, shifted off Γ", "spin": "It was run without spin.", "outcome": "Each dopant gives 1 free electron to the host's conduction band, or 5.5×10²⁰ cm⁻³.", "undoped_gap_eV": 2.218, "gap_change_eV": -0.121, "conduction_edge": {"shift_eV": -0.159, "weight_kept_percent": 96, "on_the_dopant_percent": 3.6}, "valence_edge": {"shift_eV": -0.038, "weight_kept_percent": 94, "on_the_dopant_percent": 0.1}, "free_electrons": {"with_the_dopant": {"fermi_level_above_the_conduction_edge_eV": 0.957, "fermi_level_above_the_valence_edge_eV": 3.053, "absorption_edge's_rise_eV": 0.983, "optical_mass_in_electron_masses": 0.355, "unscreened_plasma_energy_eV": 1.47}, "undoped_in_a_uniform_background": {"gap_change_eV": -0.07, "fermi_level_above_the_conduction_edge_eV": 0.972, "absorption_edge's_rise_eV": 1.05, "optical_mass_in_electron_masses": 0.353, "unscreened_plasma_energy_eV": 1.47}, "undoped_with_rigid_bands": {"fermi_level_above_the_conduction_edge_eV": 0.954, "absorption_edge's_rise_eV": 1.102, "optical_mass_in_electron_masses": 0.358, "optical_mass_by_axis": {"across c": 0.369, "along c": 0.337}, "unscreened_plasma_energy_eV": 1.46, "states_at_the_fermi_level_per_eV_cm3": 1.2e+21}}, "band_at_the_fermi_surface": {"slope_over_the_undoped_band's": 1.01, "with_only_the_seven_nearest_put_down_to_the_array": 1.0, "with_the_array's_own_slowing": 0.97, "weight_kept_percent": 92, "on_the_dopant_percent": 5.3, "mostly_in_its_shell": "s", "on_the_replaced_atom_when_undoped_percent": 1.3}, "scattering_potential_for_electrons_eV_ang3": 170.0}, "r²SCAN, a meta-GGA": {"k_mesh": "4×4×4, shifted off Γ", "spin": "It was run without spin.", "outcome": "Each dopant gives 1 free electron to the host's conduction band, or 5.5×10²⁰ cm⁻³.", "undoped_gap_eV": 1.661, "gap_change_eV": -0.072, "conduction_edge": {"shift_eV": -0.108, "weight_kept_percent": 96, "on_the_dopant_percent": 3.8}, "valence_edge": {"shift_eV": -0.035, "weight_kept_percent": 94, "on_the_dopant_percent": 0.1}, "free_electrons": {"with_the_dopant": {"fermi_level_above_the_conduction_edge_eV": 0.931, "fermi_level_above_the_valence_edge_eV": 2.519, "absorption_edge's_rise_eV": 0.998, "optical_mass_in_electron_masses": 0.379, "unscreened_plasma_energy_eV": 1.42}, "undoped_in_a_uniform_background": {"gap_change_eV": -0.016, "fermi_level_above_the_conduction_edge_eV": 0.95, "absorption_edge's_rise_eV": 1.074, "optical_mass_in_electron_masses": 0.374, "unscreened_plasma_energy_eV": 1.43}, "undoped_with_rigid_bands": {"fermi_level_above_the_conduction_edge_eV": 0.946, "absorption_edge's_rise_eV": 1.086, "optical_mass_in_electron_masses": 0.375, "optical_mass_by_axis": {"across c": 0.386, "along c": 0.353}, "unscreened_plasma_energy_eV": 1.43, "states_at_the_fermi_level_per_eV_cm3": 1.3e+21}, "rigid_bands'_change_with_spin_orbit_coupling": {"fermi_level's_depth_eV": 0.0, "optical_mass_percent": 0}}, "band_at_the_fermi_surface": {"slope_over_the_undoped_band's": 0.99, "with_only_the_seven_nearest_put_down_to_the_array": 0.97, "with_the_array's_own_slowing": 0.95, "weight_kept_percent": 90, "on_the_dopant_percent": 6.1, "mostly_in_its_shell": "s", "on_the_replaced_atom_when_undoped_percent": 1.3}, "scattering_potential_for_electrons_eV_ang3": 160.0}, "TASK, a meta-GGA made for band gaps": {"k_mesh": "4×4×4, shifted off Γ", "spin": "It was run without spin.", "outcome": "Each dopant gives 1 free electron to the host's conduction band, or 5.5×10²⁰ cm⁻³.", "undoped_gap_eV": 2.802, "gap_change_eV": -0.118, "conduction_edge": {"shift_eV": -0.154, "weight_kept_percent": 93, "on_the_dopant_percent": 5.8}, "valence_edge": {"shift_eV": -0.036, "weight_kept_percent": 94, "on_the_dopant_percent": 0.1}, "free_electrons": {"with_the_dopant": {"fermi_level_above_the_conduction_edge_eV": 0.781, "fermi_level_above_the_valence_edge_eV": 3.465, "absorption_edge's_rise_eV": 0.804, "optical_mass_in_electron_masses": 0.414, "unscreened_plasma_energy_eV": 1.36}, "undoped_in_a_uniform_background": {"gap_change_eV": -0.052, "fermi_level_above_the_conduction_edge_eV": 0.83, "absorption_edge's_rise_eV": 0.919, "optical_mass_in_electron_masses": 0.393, "unscreened_plasma_energy_eV": 1.4}, "undoped_with_rigid_bands": {"fermi_level_above_the_conduction_edge_eV": 0.822, "absorption_edge's_rise_eV": 0.963, "optical_mass_in_electron_masses": 0.395, "optical_mass_by_axis": {"across c": 0.412, "along c": 0.365}, "unscreened_plasma_energy_eV": 1.39, "states_at_the_fermi_level_per_eV_cm3": 1.3e+21}}, "band_at_the_fermi_surface": {"slope_over_the_undoped_band's": 0.96, "with_only_the_seven_nearest_put_down_to_the_array": 0.92, "with_the_array's_own_slowing": 0.87, "weight_kept_percent": 77, "on_the_dopant_percent": 12.0, "mostly_in_its_shell": "s", "on_the_replaced_atom_when_undoped_percent": 1.5}}, "LAK, a meta-GGA made for gaps and bonding": {"k_mesh": "4×4×4, shifted off Γ", "spin": "It was run without spin.", "outcome": "Each dopant gives 1 free electron to the host's conduction band, or 5.5×10²⁰ cm⁻³.", "undoped_gap_eV": 2.007, "gap_change_eV": -0.068, "conduction_edge": {"shift_eV": -0.102, "weight_kept_percent": 96, "on_the_dopant_percent": 4.1}, "valence_edge": {"shift_eV": -0.034, "weight_kept_percent": 93, "on_the_dopant_percent": 0.1}, "free_electrons": {"with_the_dopant": {"fermi_level_above_the_conduction_edge_eV": 0.87, "fermi_level_above_the_valence_edge_eV": 2.809, "absorption_edge's_rise_eV": 0.937, "optical_mass_in_electron_masses": 0.386, "unscreened_plasma_energy_eV": 1.41}, "undoped_in_a_uniform_background": {"gap_change_eV": 0.0, "fermi_level_above_the_conduction_edge_eV": 0.887, "absorption_edge's_rise_eV": 1.022, "optical_mass_in_electron_masses": 0.382, "unscreened_plasma_energy_eV": 1.42}, "undoped_with_rigid_bands": {"fermi_level_above_the_conduction_edge_eV": 0.887, "absorption_edge's_rise_eV": 1.022, "optical_mass_in_electron_masses": 0.382, "optical_mass_by_axis": {"across c": 0.392, "along c": 0.363}, "unscreened_plasma_energy_eV": 1.42, "states_at_the_fermi_level_per_eV_cm3": 1.3e+21}}, "band_at_the_fermi_surface": {"slope_over_the_undoped_band's": 0.99, "with_only_the_seven_nearest_put_down_to_the_array": 0.98, "with_the_array's_own_slowing": 0.95, "weight_kept_percent": 90, "on_the_dopant_percent": 6.4, "mostly_in_its_shell": "s", "on_the_replaced_atom_when_undoped_percent": 1.3}, "scattering_potential_for_electrons_eV_ang3": 170.0}, "agreement": "The methods agree on the number of free carriers. At the undoped lattice the gap narrows in HSE06, r²SCAN, TASK and LAK. Against the rigid bands', the optical mass changes by no more than 8% in HSE06, r²SCAN, TASK and LAK."}, "run_times": ["PBEsol relaxation of a doped cell in VASP, 6 runs (72 atoms): 240 to 840 s each on 16 vCPUs (AMD EPYC, Intel Xeon).", "r²SCAN relaxation of a doped cell in VASP, 2 runs (72 atoms): 1,936 to 3,303 s each on 32 vCPUs (AMD EPYC).", "r²SCAN bands of the doped cell in VASP (72 atoms): 1,547 s on 32 vCPUs (Intel Xeon).", "r²SCAN stress of the doped cell in VASP (72 atoms): 2,350 s on 32 vCPUs (AMD EPYC).", "r²SCAN stress of the undoped cell in VASP (72 atoms): 2,609 s on 32 vCPUs (AMD EPYC).", "r²SCAN bands of the undoped cell in VASP (72 atoms): 1,269 s on 32 vCPUs (AMD EPYC).", "r²SCAN bands of the undoped cell with carriers in a uniform background in VASP (72 atoms): 1,082 s on 32 vCPUs (AMD EPYC).", "TASK bands of the doped cell in VASP (72 atoms): 1,790 s on 32 vCPUs (AMD EPYC).", "TASK bands of the undoped cell in VASP (72 atoms): 1,114 s on 32 vCPUs (AMD EPYC).", "TASK bands of the undoped cell with carriers in a uniform background in VASP (72 atoms): 1,097 s on 32 vCPUs (Intel Xeon).", "LAK bands of the doped cell in VASP (72 atoms): 1,475 s on 32 vCPUs (AMD EPYC).", "LAK bands of the undoped cell in VASP (72 atoms): 1,066 s on 32 vCPUs (Intel Xeon).", "LAK bands of the undoped cell with carriers in a uniform background in VASP (72 atoms): 1,066 s on 32 vCPUs (AMD EPYC).", "HSE06 bands of the doped cell in VASP (72 atoms): 15,745 s on 32 vCPUs (AMD EPYC).", "HSE06 bands of the undoped cell in VASP (72 atoms): 15,715 s on 32 vCPUs (AMD EPYC).", "HSE06 bands of the undoped cell with carriers in a uniform background in VASP (72 atoms): 13,736 s on 32 vCPUs (AMD EPYC)."]}